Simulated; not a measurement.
{"formula": "Cs2CuNbSe4", "space_group": "Fddd", "property": "an insulator's band gap by Slater's half-occupation idea, a semilocal stand-in for GW", "method": {"name": "the DFT-1/2 method, starting from the crystal as relaxed in r²SCAN+rVV10", "program": "VASP 6.6.1; Quantum ESPRESSO 7.5 for the free atoms' tabulated potentials", "run_in": "PBEsol-1/2", "in_general": "Ferreira, Marques and Teles's method (2008) adds to PBEsol the change in an atom's potential on losing half an electron, cut off to give the widest gap. It is self-consistent, without spin–orbit coupling. Against Tran and Blaha's measured gaps (2017), ours average 0.3 eV too wide for 32 semiconductors (at worst 1.0), and too narrow for five wide-gap oxides (0.5), seven wide-gap halides (1.0), and copper(I) oxide and halides (0.9). Quantum ESPRESSO's atomic code gives that change in the potential, and VASP the levels. Our own scripts trim the change, add it to the PAW data, choose the shells and radii, and find the band edges.", "caveats": ["The compounds of copper(I) that we compared with measurement have much Cu d at the top too. On average the gaps of three halides and an oxide came out 0.9 eV too narrow, and those of six chalcopyrites with S, Se or Te 0.3 eV.", "Its base functional and its rule for d shells were kept here partly because the alternatives overshot measured gaps further, and this crystal may have been among those compared."]}, "values": {"band_gap_in_PBEsol-1/2_in_eV": 2.43, "excess_of_the_least_direct_gap_over_the_band_gap_in_PBEsol-1/2_in_eV": 0.13}, "structure": {"origin_choice": 2, "cell": {"a": 5.773, "b": 14.454, "c": 25.259}, "sites": [["Cs", "16g", 0.125, 0.125, 0.4461], ["Cu", "8a", 0.125, 0.125, 0.125], ["Nb", "8b", 0.125, 0.125, 0.625], ["Se", "32h", 0.1219, 0.2796, 0.9295]], "relaxed_in": "r²SCAN+rVV10", "starting_structure": "a measured one from the Crystallography Open Database"}, "notes_on_the_results": {"notes": ["Band gap in PBEsol-1/2, by VASP, on the structure that r²SCAN+rVV10 gave: 2.43 eV, indirect, from a point near k = (0.55, 0.03, 0.04) to Γ. The least direct gap is 2.55 eV, at a point near k = (0.55, 0, 0). Here k is in the reciprocal axes of the conventional cell.", "In plain PBEsol, the valence top's projection on the atoms' orbitals is 58% Se p and 39% Cu d. Half an electron was taken from each of Se 4p and Cu 3d.", "The radii were scanned on a coarser k-mesh, where plain PBEsol gives a gap of 1.64 eV. Each shell was scanned with the other kept shells corrected. With Se 4p's potential cut off at 1.62, 1.90 and 2.22 Å, the gap is 2.35, 2.43 and 2.35 eV, against 1.89 without it, so 1.90 Å was taken. With Cu 3d's potential cut off at 1.77, 2.07 and 2.42 Å, the gap is 2.39, 2.43 and 2.36 eV, against 1.97 without it, so 2.03 Å was taken, at the peak of a curve through those.", "With the correction, the projection is 60% Se p and 37% Cu d at the valence top, and 74% Nb d and 15% Se p at the conduction bottom. The compounds of copper(I) that we compared with measurement have much Cu d at the top too. On average the gaps of three halides and an oxide came out 0.9 eV too narrow, and those of six chalcopyrites with S, Se or Te 0.3 eV.", "Band gap in r²SCAN+rVV10 itself, by our DFT code in the ground state: 1.87 eV, indirect, from a point near k = (0.57, 0.08, 0.08) to Γ."]}, "run_times": {"this_calculation": ["VASP, PBEsol-1/2 ground state and band-edge search, with the coarser runs that choose the correction (16 atoms, 20 k-points): 16 min on 16 vCPUs (AMD EPYC)."]}}